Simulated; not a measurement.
{"formula": "Ac2RhSi3", "space_group": "Fmmm", "property": "Bader charges", "method": {"name": "r²SCAN, with Bader's analysis of the density", "program": "our DFT code", "known_error": "In our tests on over 100 crystals, our DFT code's and VASP's mean charges of an element differed by 0.01 e in the median, and by about 0.3 e at most, in perchlorates, where our DFT code's match a calculation with all the electrons."}, "notes": ["Sites are numbered by element in the order of the structure's list, and are given only where an element's atoms differ by 0.05 e or more.", "A Bader charge is not an oxidation state: in a salt it's usually smaller, and in an alloy it also counts how the atoms share the space.", "Our own script averages the atoms' charges, and gives any maximum of the density on a bond between two like atoms of a non-metal or metalloid to those atoms.", "Electrons between the atoms, as in an electride, count as an atom's unless the density has a maximum there.", "The values leave out spin–orbit coupling."], "caution": "The crystal's structure or ground state is in some doubt; see the notes after the results.", "structure": {"cell": {"a": 8.457, "b": 9.13, "c": 14.605}, "sites": [["Ac", "8f", 0.25, 0.25, 0.25], ["Ac", "8h", 0, 0.2468, 0], ["Rh", "8i", 0, 0, 0.1665], ["Si", "8i", 0, 0, 0.333], ["Si", "16n", 0.2496, 0, 0.4163]], "relaxed_in": "r²SCAN", "starting_structure": "a calculated one from the Alexandria database"}, "values": {"mean_charges_e": {"Ac": 1.67, "Rh": -1.26, "Si": -0.69}, "charges_of_unlike_sites_e": {"Ac1": 1.7, "Ac2": 1.64}, "mean_basin_volumes_Å3": {"Ac": 25.2, "Rh": 24.6, "Si": 22.0}}, "ground_state": {"method": "r²SCAN", "program": "our DFT code", "energy_above_hull_meV_per_atom": 7, "magnetic_order": "none"}, "notes_on_the_results": {"notes": ["The remaining notes are on the crystal's structure and ground state.", "The crystal lies 7 meV per atom above another structure of this formula, one built by analogy in space group P6/mmm."]}, "run_times": {"this_property": ["Our DFT code, r²SCAN single point with Bader charges (12 atoms, 360 k-points): 15 s on 16 vCPUs (Intel Xeon)."]}}